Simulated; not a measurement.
{"material": "amorphous Sn₆₁Zn₃₉ oxide", "nominal_atomic_percent": {"O": 61.69, "Sn": 23.37, "Zn": 14.94}, "how_its_cells_were_made": "The learned potential PET-MAD-S 1.6 cooled 6 melts of about 100 atoms (starting temperature 3200 to 3500 K) at 70 to 77 K/ps, with its pressure corrected to DFT's, to 45% of their starting temperature, and then to 300 K in a few ps. VASP, in r²SCAN+rVV10 without spin, then relaxed each glass's atoms and volume at 0 K. Springs kept the hot anions from pairing. So fast a quench leaves more disorder than a real glass has, and the composition may really crystallise or unmix.", "cell": "Number 3 of 6. One cell's values scatter about the glass's.", "atoms_in_the_cell": {"O": 61, "Sn": 23, "Zn": 15}, "structure": {"method": "A learned potential's quench, last relaxed in r²SCAN+rVV10 by our DFT code.", "cubic_cell_side_angstrom": 10.772, "positions_angstrom": {"O": [[5.73, 0.39, 2.62], [8.14, 10.73, 4.15], [6.17, 9.44, 10.73], [3.06, 8.98, 4.79], [7.85, 4.28, 0.38], [8.12, 2.39, 4.84], [10.25, 6.27, 10.2], [3.06, 0.91, 7.28], [0.09, 0.07, 4.26], [1.8, 6.36, 3.46], [2.09, 4.49, 0.88], [1.43, 0.47, 1.2], [4.55, 6.2, 1.91], [2.15, 7.4, 0.85], [1.61, 2.65, 2.66], [2.17, 5.96, 9.19], [8.48, 2.15, 9.36], [2.82, 3.78, 6.84], [4.53, 7.38, 10.13], [3.87, 1.86, 1.28], [6.63, 1.09, 7.05], [10.5, 4.43, 4.58], [0.38, 3.93, 8.34], [3.51, 6.29, 5.81], [6.88, 9.6, 8.03], [8.99, 2.82, 2.44], [7.31, 6.57, 8.96], [8.32, 3.78, 7.26], [5.28, 7.91, 3.98], [0.29, 2.41, 6.27], [9.14, 0.03, 6.88], [5.78, 3.83, 7.88], [10.68, 8.18, 4.6], [0.89, 0.74, 8.76], [2.81, 2.63, 9.54], [5.67, 1.31, 9.87], [6.04, 3.07, 2.52], [4.03, 8.89, 7.79], [1.1, 9.41, 7.08], [8.68, 5.9, 6.15], [5.43, 10.0, 5.51], [8.85, 10.22, 9.82], [3.45, 4.18, 3.8], [5.9, 7.24, 7.06], [6.15, 4.77, 5.55], [5.19, 2.24, 5.06], [3.28, 0.74, 3.88], [7.34, 5.53, 3.14], [8.1, 8.37, 5.28], [6.92, 6.79, 0.86], [0.25, 8.96, 1.95], [4.91, 4.52, 10.77], [0.44, 6.19, 6.9], [1.03, 9.04, 9.61], [10.42, 5.35, 2.07], [7.99, 0.82, 1.22], [8.23, 8.58, 2.33], [3.32, 10.28, 10.21], [3.94, 9.42, 1.74], [0.09, 2.89, 0.1], [9.67, 8.17, 8.05]], "Sn": [[4.41, 8.02, 5.97], [1.88, 9.36, 0.7], [1.68, 2.43, 7.8], [10.29, 10.05, 8.41], [1.98, 2.38, 0.6], [7.48, 1.61, 3.05], [5.79, 8.18, 8.89], [4.21, 2.43, 3.23], [6.99, 5.5, 7.26], [6.18, 4.92, 1.59], [2.5, 10.11, 8.38], [6.78, 2.93, 6.21], [4.48, 9.87, 3.64], [7.41, 10.09, 6.05], [1.22, 4.52, 3.15], [7.34, 0.62, 8.98], [9.79, 7.49, 6.21], [4.88, 0.21, 0.58], [3.35, 5.89, 0.1], [8.39, 6.11, 10.57], [10.19, 4.3, 6.58], [9.64, 9.42, 3.42], [8.97, 2.5, 0.45]], "Zn": [[0.63, 4.68, 10.13], [0.6, 7.2, 8.88], [5.27, 7.92, 1.13], [8.05, 9.66, 0.74], [9.02, 4.63, 3.29], [3.67, 6.33, 3.65], [9.77, 1.33, 5.43], [2.3, 5.58, 7.27], [4.57, 0.88, 6.26], [4.23, 4.35, 5.7], [7.19, 7.36, 3.66], [1.41, 0.82, 3.15], [0.57, 7.04, 2.05], [1.3, 9.49, 5.2], [4.79, 3.13, 9.4]]}}, "density": {"method": "The volume that VASP's r²SCAN+rVV10 gave after the learned potential's quench.", "known_error": "It was 4% from the measured density (root mean square) in 45 oxide glasses and dense films.", "g_per_cm3": 6.23}, "thermal_conductivity": {"method": "Calculated by the harmonic theory of Allen and Feldman, in r²SCAN+rVV10 without spin, by our plane-wave PAW DFT code. That relaxed the cell's atoms again at its volume, to 0.003 eV/Å, and found its force constants by perturbation theory, at 500 eV and Γ. They were interpolated to 4×4×4 wavevectors, with the long-ranged forces of the Born charges. A mode's diffusivity sums its couplings to the others by the heat flux, and we gave that sum's delta function a Gaussian's standard deviation of 1 meV, which is four spacings of the lower half of the modes. The modes have Bose–Einstein statistics, and the structure is frozen at every temperature. Anharmonicity, the long free paths of sound waves, any electrons' heat and a film's interfaces are left out.", "known_error": "It usually reads low, and it failed its check on films. For about 55 bulk oxide glasses at room temperature, it gave a median 0.8 of the measured value, and 0.65 to 1.1 for eight in ten. About a quarter of those were measured as diffusivities, which we multiplied by our own heat capacities. For 19 oxide and nitride films the median was 0.8 too, but that range was 0.5 to 1.6, and it predicted the changes between one laboratory's films no better than assuming none. In–Zn and In–Ga–Zn oxides read 0.45 to 0.75, and no oxide of Hf or Zr could be checked. Other temperatures are nearly unchecked, and the cold values can be much lower still, as Si₃N₄'s was at 100 K.", "at_300_k_w_per_m_k": 0.793, "along_x_y_and_z_at_300_k_w_per_m_k": [0.766, 0.839, 0.775], "by_temperature_w_per_m_k": {"100 K": 0.451, "150 K": 0.591, "200 K": 0.685, "250 K": 0.749, "300 K": 0.793, "400 K": 0.847, "500 K": 0.877, "600 K": 0.894}}, "dielectric_response": {"method": "Perturbation theory in r²SCAN+rVV10 by our DFT code, on a shifted 2×2×2 mesh, with the ions' part from the harmonic modes at Γ. One soft mode can dominate that part in a cell.", "known_error": "These weren't themselves checked against measurements. In 356 oxide cells both constants were a median 2% above those of a method in VASP, whose static constant erred by about 25% against measured oxides. That one was 1.6 to 1.8 times too high for five of nine films with much La or Zr, and only 0.4 to 0.6 of the four highest measured constants, those of Nb₂O₅, SrTa₂O₆, LaLuO₃ and a bismuth borate.", "electronic_dielectric_constant": 4.29, "static_dielectric_constant": 13.9, "mean_born_charges_e": {"O": -2.05, "Sn": 4.01, "Zn": 2.2}}, "run_times": ["r²SCAN+rVV10 relaxation, perturbation theory with a field and Allen–Feldman sums in our DFT code (99 atoms): 659 s on 16 vCPUs (AMD EPYC)."]}